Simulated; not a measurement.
{"series": "dissociative adsorption, as the crystal changes (reaction: SiH₄(g) → SiH₃* + H*; face: (001)-2×1; cover of the other sites: Cl; site: the two atoms of one dimer)", "what_changes": "the crystal", "about": "These values are gathered from the members' own records, and the series may have further members that aren't given here. A pair of members is compared in the methods that have both. The methods disagree on it if two put it in opposite orders, each by more than any stated margin, and it's otherwise too close to tell if one is within that margin. Signs are counted likewise. A percentage is null where the mean size is within the margin. Agreement between methods doesn't show that they're right.", "quantities": [{"quantity": "the barrier from the lowest earlier minimum on the surface to the saddle, in eV", "methods_and_checks": ["Plane-wave PAW DFT on slabs in the DFT code, with no zero-point terms. A learned potential proposed the structures, r²SCAN+rVV10 converged them, and any other method is a single point on those. This sort of step missed our check against measurements. Against 3 measured activation energies of hydrides' and HCl's sticking on Si(001) and Ge(001), with zero-point terms added and the lowest of our mechanisms for each, r²SCAN+rVV10 was off by 0.33 eV on average (98% of their mean size), and too low in each. On the same structures the error was 0.26 eV (77%) in HSE06-D3(BJ), 0.21 eV (62%) in rev-vdW-DF2, 0.19 eV (57%) in RPBE. An apparent activation energy of sticking is only a rough measure of the saddle's energy from the gas. RPBE has no dispersion term, so can put a state that dispersion binds, as it does a large adsorbed molecule, far too high. The methods' agreement is therefore also counted without it. A value “on a cluster” is a hybrid's on the slab, corrected to the named method on a cluster that is cut from it, and so isn't independent of that hybrid's."], "members": [{"member": "Ge, at the two atoms of one dimer (bare Ge and bare Ge)", "note": "Its own record lists a doubt.", "r²SCAN+rVV10": 0.74, "HSE06-D3(BJ)": 0.8, "rev-vdW-DF2": 0.85, "RPBE": 0.53, "ωB97M-V on a cluster": 0.95}, {"member": "Si, at the two atoms of one dimer (bare Si and bare Si)", "r²SCAN+rVV10": 0.23, "CCSD(T) on a cluster": 0.36, "HSE06-D3(BJ)": 0.25, "rev-vdW-DF2": 0.3, "RPBE": 0.26, "ωB97M-V on a cluster": 0.38}], "agreement": {"margin": 0.03, "all methods but RPBE and ωB97M-V on a cluster and CCSD(T) on a cluster": {"on_each_member's_sign": {"agree": 2, "disagree": 0}, "on_each_pair's_order": {"agree": 1, "disagree": 0}}, "all methods": {"on_each_member's_sign": {"agree": 2, "disagree": 0}, "on_each_pair's_order": {"agree": 1, "disagree": 0}}, "HSE06-D3(BJ) against r²SCAN+rVV10": {"on_each_member's_sign": {"agree": 2, "disagree": 0}, "on_each_pair's_order": {"agree": 1, "disagree": 0}, "mean_difference": 0.04, "mean_absolute_difference_as_percent_of_the_mean_size": 8.2, "mean_absolute_difference_in_changes_between_members_as_percent_of_their_mean_size": 7.8}, "rev-vdW-DF2 against r²SCAN+rVV10": {"on_each_member's_sign": {"agree": 2, "disagree": 0}, "on_each_pair's_order": {"agree": 1, "disagree": 0}, "mean_difference": 0.09, "mean_absolute_difference_as_percent_of_the_mean_size": 18.6, "mean_absolute_difference_in_changes_between_members_as_percent_of_their_mean_size": 7.8}, "RPBE against r²SCAN+rVV10": {"on_each_member's_sign": {"agree": 2, "disagree": 0}, "on_each_pair's_order": {"agree": 1, "disagree": 0}, "mean_difference": -0.09, "mean_absolute_difference_as_percent_of_the_mean_size": 24.7, "mean_absolute_difference_in_changes_between_members_as_percent_of_their_mean_size": 47.1}, "ωB97M-V on a cluster against r²SCAN+rVV10": {"on_each_member's_sign": {"agree": 2, "disagree": 0}, "on_each_pair's_order": {"agree": 1, "disagree": 0}, "mean_difference": 0.18, "mean_absolute_difference_as_percent_of_the_mean_size": 37.1, "mean_absolute_difference_in_changes_between_members_as_percent_of_their_mean_size": 11.8}}}, {"quantity": "the largest rise on the whole way from the reactants to the products, any desorption included, in eV", "methods_and_checks": ["Plane-wave PAW DFT on slabs in the DFT code, with no zero-point terms. A learned potential proposed the structures, r²SCAN+rVV10 converged them, and any other method is a single point on those. This sort of step missed our check against measurements. Against 3 measured activation energies of hydrides' and HCl's sticking on Si(001) and Ge(001), with zero-point terms added and the lowest of our mechanisms for each, r²SCAN+rVV10 was off by 0.33 eV on average (98% of their mean size), and too low in each. On the same structures the error was 0.26 eV (77%) in HSE06-D3(BJ), 0.21 eV (62%) in rev-vdW-DF2, 0.19 eV (57%) in RPBE. An apparent activation energy of sticking is only a rough measure of the saddle's energy from the gas. RPBE has no dispersion term, so can put a state that dispersion binds, as it does a large adsorbed molecule, far too high. The methods' agreement is therefore also counted without it. A value “on a cluster” is a hybrid's on the slab, corrected to the named method on a cluster that is cut from it, and so isn't independent of that hybrid's."], "members": [{"member": "Ge, at the two atoms of one dimer (bare Ge and bare Ge)", "note": "Its own record lists a doubt.", "r²SCAN+rVV10": 0.74, "HSE06-D3(BJ)": 0.8, "rev-vdW-DF2": 0.85, "RPBE": 0.68, "ωB97M-V on a cluster": 0.95}, {"member": "Si, at the two atoms of one dimer (bare Si and bare Si)", "r²SCAN+rVV10": 0.23, "CCSD(T) on a cluster": 0.36, "HSE06-D3(BJ)": 0.25, "rev-vdW-DF2": 0.3, "RPBE": 0.26, "ωB97M-V on a cluster": 0.38}], "agreement": {"margin": 0.03, "all methods but RPBE and ωB97M-V on a cluster and CCSD(T) on a cluster": {"on_each_member's_sign": {"agree": 2, "disagree": 0}, "on_each_pair's_order": {"agree": 1, "disagree": 0}}, "all methods": {"on_each_member's_sign": {"agree": 2, "disagree": 0}, "on_each_pair's_order": {"agree": 1, "disagree": 0}}, "HSE06-D3(BJ) against r²SCAN+rVV10": {"on_each_member's_sign": {"agree": 2, "disagree": 0}, "on_each_pair's_order": {"agree": 1, "disagree": 0}, "mean_difference": 0.04, "mean_absolute_difference_as_percent_of_the_mean_size": 8.2, "mean_absolute_difference_in_changes_between_members_as_percent_of_their_mean_size": 7.8}, "rev-vdW-DF2 against r²SCAN+rVV10": {"on_each_member's_sign": {"agree": 2, "disagree": 0}, "on_each_pair's_order": {"agree": 1, "disagree": 0}, "mean_difference": 0.09, "mean_absolute_difference_as_percent_of_the_mean_size": 18.6, "mean_absolute_difference_in_changes_between_members_as_percent_of_their_mean_size": 7.8}, "RPBE against r²SCAN+rVV10": {"on_each_member's_sign": {"agree": 2, "disagree": 0}, "on_each_pair's_order": {"agree": 1, "disagree": 0}, "mean_difference": -0.015, "mean_absolute_difference_as_percent_of_the_mean_size": 9.3, "mean_absolute_difference_in_changes_between_members_as_percent_of_their_mean_size": 17.6}, "ωB97M-V on a cluster against r²SCAN+rVV10": {"on_each_member's_sign": {"agree": 2, "disagree": 0}, "on_each_pair's_order": {"agree": 1, "disagree": 0}, "mean_difference": 0.18, "mean_absolute_difference_as_percent_of_the_mean_size": 37.1, "mean_absolute_difference_in_changes_between_members_as_percent_of_their_mean_size": 11.8}}}, {"quantity": "the saddle's energy from the gas, in eV", "methods_and_checks": ["Plane-wave PAW DFT on slabs in the DFT code, with no zero-point terms. A learned potential proposed the structures, r²SCAN+rVV10 converged them, and any other method is a single point on those. This sort of step missed our check against measurements. Against 3 measured activation energies of hydrides' and HCl's sticking on Si(001) and Ge(001), with zero-point terms added and the lowest of our mechanisms for each, r²SCAN+rVV10 was off by 0.33 eV on average (98% of their mean size), and too low in each. On the same structures the error was 0.26 eV (77%) in HSE06-D3(BJ), 0.21 eV (62%) in rev-vdW-DF2, 0.19 eV (57%) in RPBE. An apparent activation energy of sticking is only a rough measure of the saddle's energy from the gas. RPBE has no dispersion term, so can put a state that dispersion binds, as it does a large adsorbed molecule, far too high. The methods' agreement is therefore also counted without it. A value “on a cluster” is a hybrid's on the slab, corrected to the named method on a cluster that is cut from it, and so isn't independent of that hybrid's."], "members": [{"member": "Ge, at the two atoms of one dimer (bare Ge and bare Ge)", "note": "Its own record lists a doubt.", "r²SCAN+rVV10": 0.01, "HSE06-D3(BJ)": -0.02, "rev-vdW-DF2": 0.23, "RPBE": 0.68, "ωB97M-V on a cluster": 0.19}, {"member": "Si, at the two atoms of one dimer (bare Si and bare Si)", "r²SCAN+rVV10": -0.32, "CCSD(T) on a cluster": -0.16, "HSE06-D3(BJ)": -0.43, "rev-vdW-DF2": -0.22, "RPBE": 0.24, "ωB97M-V on a cluster": -0.25}], "agreement": {"margin": 0.03, "all methods but RPBE and ωB97M-V on a cluster and CCSD(T) on a cluster": {"on_each_member's_sign": {"agree": 1, "disagree": 0, "too_close_to_tell": 1}, "on_each_pair's_order": {"agree": 1, "disagree": 0}}, "all methods": {"on_each_member's_sign": {"agree": 0, "disagree": 1, "too_close_to_tell": 1}, "on_each_pair's_order": {"agree": 1, "disagree": 0}}, "HSE06-D3(BJ) against r²SCAN+rVV10": {"on_each_member's_sign": {"agree": 1, "disagree": 0, "too_close_to_tell": 1}, "on_each_pair's_order": {"agree": 1, "disagree": 0}, "mean_difference": -0.07, "mean_absolute_difference_as_percent_of_the_mean_size": 42.4, "mean_absolute_difference_in_changes_between_members_as_percent_of_their_mean_size": 24.2}, "rev-vdW-DF2 against r²SCAN+rVV10": {"on_each_member's_sign": {"agree": 1, "disagree": 0, "too_close_to_tell": 1}, "on_each_pair's_order": {"agree": 1, "disagree": 0}, "mean_difference": 0.16, "mean_absolute_difference_as_percent_of_the_mean_size": 97.0, "mean_absolute_difference_in_changes_between_members_as_percent_of_their_mean_size": 36.4}, "RPBE against r²SCAN+rVV10": {"on_each_member's_sign": {"agree": 0, "disagree": 1, "too_close_to_tell": 1}, "on_each_pair's_order": {"agree": 1, "disagree": 0}, "mean_difference": 0.615, "mean_absolute_difference_as_percent_of_the_mean_size": 372.7, "mean_absolute_difference_in_changes_between_members_as_percent_of_their_mean_size": 33.3}, "ωB97M-V on a cluster against r²SCAN+rVV10": {"on_each_member's_sign": {"agree": 1, "disagree": 0, "too_close_to_tell": 1}, "on_each_pair's_order": {"agree": 1, "disagree": 0}, "mean_difference": 0.125, "mean_absolute_difference_as_percent_of_the_mean_size": 75.8, "mean_absolute_difference_in_changes_between_members_as_percent_of_their_mean_size": 33.3}}}, {"quantity": "the adsorption energy, in eV", "methods_and_checks": ["Plane-wave PAW DFT on slabs in the DFT code, with no zero-point terms. A learned potential proposed the structures, r²SCAN+rVV10 converged them, and any other method is a single point on those. This sort of step missed our check against measurements. Against 3 measured activation energies of hydrides' and HCl's sticking on Si(001) and Ge(001), with zero-point terms added and the lowest of our mechanisms for each, r²SCAN+rVV10 was off by 0.33 eV on average (98% of their mean size), and too low in each. On the same structures the error was 0.26 eV (77%) in HSE06-D3(BJ), 0.21 eV (62%) in rev-vdW-DF2, 0.19 eV (57%) in RPBE. An apparent activation energy of sticking is only a rough measure of the saddle's energy from the gas. RPBE has no dispersion term, so can put a state that dispersion binds, as it does a large adsorbed molecule, far too high. The methods' agreement is therefore also counted without it. A value “on a cluster” is a hybrid's on the slab, corrected to the named method on a cluster that is cut from it, and so isn't independent of that hybrid's."], "members": [{"member": "Ge, at the two atoms of one dimer (bare Ge and bare Ge)", "note": "Its own record lists a doubt.", "r²SCAN+rVV10": -0.73, "HSE06-D3(BJ)": -0.82, "rev-vdW-DF2": -0.62, "RPBE": 0.15, "ωB97M-V on a cluster": -0.76}, {"member": "Si, at the two atoms of one dimer (bare Si and bare Si)", "r²SCAN+rVV10": -0.55, "CCSD(T) on a cluster": -0.52, "HSE06-D3(BJ)": -0.68, "rev-vdW-DF2": -0.52, "RPBE": -0.02, "ωB97M-V on a cluster": -0.62}], "agreement": {"margin": 0.03, "all methods but RPBE and ωB97M-V on a cluster and CCSD(T) on a cluster": {"on_each_member's_sign": {"agree": 2, "disagree": 0}, "on_each_pair's_order": {"agree": 1, "disagree": 0}}, "all methods": {"on_each_member's_sign": {"agree": 0, "disagree": 1, "too_close_to_tell": 1}, "on_each_pair's_order": {"agree": 0, "disagree": 1}}, "HSE06-D3(BJ) against r²SCAN+rVV10": {"on_each_member's_sign": {"agree": 2, "disagree": 0}, "on_each_pair's_order": {"agree": 1, "disagree": 0}, "mean_difference": -0.11, "mean_absolute_difference_as_percent_of_the_mean_size": 17.2, "mean_absolute_difference_in_changes_between_members_as_percent_of_their_mean_size": 22.2}, "rev-vdW-DF2 against r²SCAN+rVV10": {"on_each_member's_sign": {"agree": 2, "disagree": 0}, "on_each_pair's_order": {"agree": 1, "disagree": 0}, "mean_difference": 0.07, "mean_absolute_difference_as_percent_of_the_mean_size": 10.9, "mean_absolute_difference_in_changes_between_members_as_percent_of_their_mean_size": 44.4}, "RPBE against r²SCAN+rVV10": {"on_each_member's_sign": {"agree": 0, "disagree": 1, "too_close_to_tell": 1}, "on_each_pair's_order": {"agree": 0, "disagree": 1}, "mean_difference": 0.705, "mean_absolute_difference_as_percent_of_the_mean_size": 110.2, "mean_absolute_difference_in_changes_between_members_as_percent_of_their_mean_size": 194.4}, "ωB97M-V on a cluster against r²SCAN+rVV10": {"on_each_member's_sign": {"agree": 2, "disagree": 0}, "on_each_pair's_order": {"agree": 1, "disagree": 0}, "mean_difference": -0.05, "mean_absolute_difference_as_percent_of_the_mean_size": 7.8, "mean_absolute_difference_in_changes_between_members_as_percent_of_their_mean_size": 22.2}}}, {"quantity": "the reaction energy, in eV", "methods_and_checks": ["Plane-wave PAW DFT on slabs in the DFT code, with no zero-point terms. A learned potential proposed the structures, r²SCAN+rVV10 converged them, and any other method is a single point on those. This sort of step missed our check against measurements. Against 3 measured activation energies of hydrides' and HCl's sticking on Si(001) and Ge(001), with zero-point terms added and the lowest of our mechanisms for each, r²SCAN+rVV10 was off by 0.33 eV on average (98% of their mean size), and too low in each. On the same structures the error was 0.26 eV (77%) in HSE06-D3(BJ), 0.21 eV (62%) in rev-vdW-DF2, 0.19 eV (57%) in RPBE. An apparent activation energy of sticking is only a rough measure of the saddle's energy from the gas. RPBE has no dispersion term, so can put a state that dispersion binds, as it does a large adsorbed molecule, far too high. The methods' agreement is therefore also counted without it. A value “on a cluster” is a hybrid's on the slab, corrected to the named method on a cluster that is cut from it, and so isn't independent of that hybrid's."], "members": [{"member": "Ge, at the two atoms of one dimer (bare Ge and bare Ge)", "note": "Its own record lists a doubt.", "r²SCAN+rVV10": -1.76, "HSE06-D3(BJ)": -1.84, "rev-vdW-DF2": -1.32, "RPBE": -0.86, "ωB97M-V on a cluster": -1.8}, {"member": "Si, at the two atoms of one dimer (bare Si and bare Si)", "r²SCAN+rVV10": -2.41, "CCSD(T) on a cluster": -2.39, "HSE06-D3(BJ)": -2.5, "rev-vdW-DF2": -2.18, "RPBE": -1.68, "ωB97M-V on a cluster": -2.43}], "agreement": {"margin": 0.03, "all methods but RPBE and ωB97M-V on a cluster and CCSD(T) on a cluster": {"on_each_member's_sign": {"agree": 2, "disagree": 0}, "on_each_pair's_order": {"agree": 1, "disagree": 0}}, "all methods": {"on_each_member's_sign": {"agree": 2, "disagree": 0}, "on_each_pair's_order": {"agree": 1, "disagree": 0}}, "HSE06-D3(BJ) against r²SCAN+rVV10": {"on_each_member's_sign": {"agree": 2, "disagree": 0}, "on_each_pair's_order": {"agree": 1, "disagree": 0}, "mean_difference": -0.085, "mean_absolute_difference_as_percent_of_the_mean_size": 4.1, "mean_absolute_difference_in_changes_between_members_as_percent_of_their_mean_size": 1.5}, "rev-vdW-DF2 against r²SCAN+rVV10": {"on_each_member's_sign": {"agree": 2, "disagree": 0}, "on_each_pair's_order": {"agree": 1, "disagree": 0}, "mean_difference": 0.335, "mean_absolute_difference_as_percent_of_the_mean_size": 16.1, "mean_absolute_difference_in_changes_between_members_as_percent_of_their_mean_size": 32.3}, "RPBE against r²SCAN+rVV10": {"on_each_member's_sign": {"agree": 2, "disagree": 0}, "on_each_pair's_order": {"agree": 1, "disagree": 0}, "mean_difference": 0.815, "mean_absolute_difference_as_percent_of_the_mean_size": 39.1, "mean_absolute_difference_in_changes_between_members_as_percent_of_their_mean_size": 26.2}, "ωB97M-V on a cluster against r²SCAN+rVV10": {"on_each_member's_sign": {"agree": 2, "disagree": 0}, "on_each_pair's_order": {"agree": 1, "disagree": 0}, "mean_difference": -0.03, "mean_absolute_difference_as_percent_of_the_mean_size": 1.4, "mean_absolute_difference_in_changes_between_members_as_percent_of_their_mean_size": 3.1}}}]}